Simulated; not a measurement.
{"formula": "Ni16GeP5", "space_group": "P-1", "property": "orbital make-up of the electronic states", "method": {"name": "r²SCAN, with Löwdin's projections of the states", "program": "our DFT code", "known_error": "In our tests on 61 crystals, our DFT code and VASP agreed within 0.05 eV on a centre and 1 point on a share nine times in ten, but another choice of orbitals often changes a share by 10 to 60% of itself, and typically moves a centre by 0.1 eV, or by 0.3 for an early metal's d and 0.7 for a metal's p."}, "notes": ["Our DFT code projects the states on free atoms' orbitals, made orthogonal by Löwdin's method, and our own script averages over energy, so counts and shares are approximate.", "A shell's centre is the mean energy of the middle 80% of its filled states, over all its element's atoms, and its marks are the means around their 10% and 90% points. Its count includes its share of the bonds, so a formally empty shell has one too.", "Energies are from the Fermi level, and states are counted down to −12 eV, or −17 for Ge 4s, Ge 4p and P 3p. A shell may have gaps between its marks, so its centre is a mean and needn't be a level. Weight in a distant band can pull a mark far out, and the centre too.", "Densities of states are of both spins, and are converged to about 5%, except beside narrow peaks and in dips. Those at the Fermi level are averaged over about 0.1 eV, so beside a steep edge they take in its tail.", "The rest of the states lies in shells that aren't named, such as most elements' outer s, or in no orbital, as between the atoms. Most metals' empty p shells aren't projected on, so their neighbours' counts and shares take in part of that weight."], "values": {"filled_shells": {"Ni 3d": {"electrons_per_atom": 8.9, "centre_eV": -2.2, "lower_mark_eV": -4.4, "upper_mark_eV": -0.7}, "Ge 4s": {"electrons_per_atom": 1.4, "centre_eV": -10.47, "lower_mark_eV": -11.0, "upper_mark_eV": -5.9}, "Ge 4p": {"electrons_per_atom": 3.3, "centre_eV": -4.93, "lower_mark_eV": -7.5, "upper_mark_eV": -2.0}, "P 3p": {"electrons_per_atom": 3.8, "centre_eV": -6.03, "lower_mark_eV": -7.8, "upper_mark_eV": -2.6}}, "states_at_the_fermi_level_per_eV_per_atom": 0.46, "mean_states_per_eV_per_atom_in_ranges_from_the_fermi_level": {"−1.5 to 0 eV": 1.48, "−0.3 to 0 eV": 0.58, "0 to 0.3 eV": 0.37, "0 to 1.5 eV": 0.37}, "shares_at_the_fermi_level_percent": {"Ni 3d": 76, "P 3p": 12, "Ge 4p": 3, "the rest": 9}, "states_at_the_fermi_level_per_eV_per_atom_of_its_element": {"Ni 3d": 0.48, "Ge 4s": 0.03, "Ge 4p": 0.33, "P 3p": 0.24}}, "structure": {"cell": {"a": 6.52, "b": 6.643, "c": 6.7, "alpha": 98.89, "beta": 102.54, "gamma": 119.28}, "sites": [["Ni", "2i", 0.009, 0.6994, 0.1677], ["Ni", "2i", 0.0388, 0.6994, 0.8017], ["Ni", "2i", 0.1726, 0.1281, 0.4044], ["Ni", "2i", 0.2071, 0.5127, 0.6005], ["Ni", "2i", 0.2803, 0.1345, 0.8016], ["Ni", "2i", 0.393, 0.421, 0.1482], ["Ni", "2i", 0.4124, 0.7704, 0.39], ["Ni", "2i", 0.4357, 0.0509, 0.1615], ["Ge", "1a", 0, 0, 0], ["P", "1h", 0.5, 0.5, 0.5], ["P", "2i", 0.1713, 0.8338, 0.5316], ["P", "2i", 0.3305, 0.6691, 0.9955]], "relaxed_in": "r²SCAN", "starting_structure": "a calculated one from the Materials Project"}, "ground_state": {"method": "r²SCAN", "program": "our DFT code", "energy_above_hull_meV_per_atom": 0, "magnetic_order": "none"}, "notes_on_the_results": {"notes": ["Within 1.5 eV of the Fermi level the density of states, per eV and atom and averaged over about 0.1 eV, is highest (2.15) at the lower end of that range. Within 1.5 eV of the Fermi level it is lowest (0.27) at +0.30 eV."]}, "run_times": {"this_property": ["Our DFT code, r²SCAN single point with density of states (22 atoms, 294 k-points, 1,584-point k-mesh for the density of states): 7.8 min on 16 vCPUs (Intel Xeon)."]}}